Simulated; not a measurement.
{"property": "core-level binding energies and their shifts (XPS)", "surface": "bare amorphous HfO₂", "species": "The face's own top atoms, with nothing added.", "structure_from": "r²SCAN+rVV10 in our DFT code relaxed it.", "series": ["Core levels of bare HfO₂, changing its form and face", "Core levels of amorphous HfO₂, changing how the surface is ended"], "slab": "The slab was cut from a glass that the learned potential PET-MAD-S 1.6 quenched from the melt, and that r²SCAN+rVV10 relaxed to zero stress. Its lower part is held, and carries three split water molecules. That potential placed the water, and annealed the slab, and r²SCAN+rVV10 then chose among several forms. Here its cell has 59 O, 28 Hf and 6 H in all, on 1.19 nm². This is one patch of 1.2 nm² of one glass, whose sites differ from each other and from other patches'.", "definition": "A binding energy is the energy that takes one electron out of that atom's core shell, with the other electrons relaxed and the nuclei held, as in the main line of an X-ray photoelectron spectrum (XPS). It counts from the clean face's vacuum level, with the substrate's own lines held where they are on the clean face, as spectra are aligned in practice. A measured spectrum counts from the sample's Fermi level, and so lies several eV lower, so it's the distances between the lines here, the substrate's included, that compare with one. A shift is this line less the other, so that a positive one is a higher binding energy. Its initial-state part is the change in the depth of the shell's Kohn–Sham level without a hole, and its final-state part is the rest, which is negative where the hole is better screened. Satellites, multiplets and vibrations are left out.", "method": "Plane-wave PAW DFT in VASP 6.6.1, in r²SCAN, HSE06 and PBEsol, all on that one structure, with a cutoff of 450 eV, real-space projectors, Gaussian smearing of 0.05 eV, the Γ point, and the Coulomb kernel cut off across the vacuum. The PAW files are O, Hf_sv_GW and H. Each energy is the difference of two self-consistent total energies, with and without the hole (ΔSCF). The hole is spherical and has no spin, and the rest of the core is frozen. The runs have no spin. The electron leaves the slab. Our own classical correction turns the thin slab, with a hole in every cell, into a thick solid with one hole. It treats the hole as a charge in a layered dielectric (after Komsa and Pasquarello, Phys. Rev. Lett. 110, 095505, 2013), whose permittivity is the slab's own answer to a field in r²SCAN. With a hole the bands' fillings are held, with few or no empty bands, so VASP's warnings of too few bands and of their order are expected. The energy is minimised until a step gains under 3 meV, or for at most 16 steps (twice, if those still gain over 30), in PBEsol from the ground state's orbitals, and then in each other functional from the last one's. That aims at the state which grows out of the ground state, though where the hole pulls an empty level down, electrons can drift into it. Charges are Bader's, from critic2, and count the hole's own. They're only a rough guide to a shift, since a hole makes its atom's basin swell, and the border between two atoms of one element moves easily. A bond here is a distance within about 0.4 Å of the sum of two covalent radii.", "scale": "The calculation gives only differences, so each functional is made to match one measured line of each element, which no shift depends on: O 1s at 539.9 eV in H2O gas (as given by Ozaki et al., 2016); Hf 4f7/2 at 14.2 eV from the Fermi level in hafnium (as given by the X-Ray Data Booklet), with HSE06 made to match r²SCAN on HfCl4 gas instead. ", "known_errors": "Our lab check was on OH, water and small molecules on oxides, half of them on TiO₂. r²SCAN missed 14 measured shifts between two lines of one element in one sample by 0.30 eV on average, or 11% of their mean size (HSE06 by 0.31 eV and PBEsol by 0.29 eV), and by 1.1 at most, and had the right sign in 14 of the 14 of 0.2 eV or more. It missed 4 distances between lines of unlike elements by 0.34 eV on average, or 0.16% (HSE06 by 0.26 eV and PBEsol by 0.53 eV), and by 0.5 at most. That met our own marks. It had no case like this one, with such a species on this sort of substrate, so these values' errors may be larger. A transition metal's own line in a compound is less sure: r²SCAN missed 6 measured shifts of Ti, Cr, Fe and Co between gases by 0.45 eV on average, or 18% (HSE06 by 0.30 eV). The scale of Hf is set in a metallic crystal, and carries over to other materials less well. On such scales r²SCAN's binding energies of gases were off from measurements by -0.1 to +0.1 eV for Sn, -1.2 to -0.3 eV for Ti, -1.1 to -0.3 eV for Cr, +0.3 to +0.4 eV for Fe and +0.2 to +0.9 eV for Co (at most 0.3%), and no other element was tested. A distance between such a line and another element's has that error too, and shifts between like compounds should be surer. On the molecules by which we chose the PAW files, r²SCAN's shifts differed on average from those of all-electron PySCF, whose whole core relaxes, by 0.03 eV for O (2%; 8 molecules; 0.05 eV in the final-state part alone) and 0.04 eV for Hf (2%; 3 molecules; 0.25 eV in the final-state part alone). In tests on a few insulators and semiconductors, a line moved by 0.03 eV on average and 0.16 at most with the holes twice as far apart, at the same coverage (21 holes, in PBEsol); by 0.03 eV on average and 0.10 at most with a thicker slab (9 holes, in PBEsol); by 0.01 eV on average and 0.08 at most with a finer k-mesh (15 holes, in PBEsol); by 0.03 eV on average and 0.13 at most with a cutoff of 600 eV and exact projectors (9 holes, in r²SCAN). Between our thin slabs of one compound, the distance of the substrate's own lines from each other varies by up to about 0.4 eV (0.7 in SrTiO₃). A line also depends on its structure: bonds 0.02 Å shorter moved one molecule's Hf 4f by 0.22 eV.", "substrate": {"about": "Its own lines are of a hole on one atom near the clean slab's middle, which is only 5 Å under its outermost atoms, moved by their initial-state shifts to the mean of that element's atoms there.", "binding_energy_eV": {"Hf 4f7/2": {"r²SCAN": 21.77, "HSE06": 21.77, "PBEsol": 21.44}, "O 1s": {"r²SCAN": 535.61, "HSE06": 535.62, "PBEsol": 535.77}}, "standard_deviation_of_those_atoms'_levels_in_r²SCAN_eV": {"Hf": 0.26, "O": 0.36}, "electronic_permittivity_in_the_slab's_middle_in_r²SCAN": 4.4}, "lines": [{"line": "O 1s", "atom": "O1", "which_is": "O bonded to 3 Hf", "atoms_like_it_with_itself": 11, "bond_lengths_ang": {"Hf": [2.07, 2.11, 2.13]}, "height_over_the_clean_face's_outermost_heavy_atom_ang": -2.7, "binding_energy_eV": {"r²SCAN": 535.61, "HSE06": 535.62, "PBEsol": 535.76}, "shifts": [{"from": "the substrate's own line", "eV": {"r²SCAN": 0.01, "HSE06": 0.0, "PBEsol": -0.01}, "initial-state_part_in_r²SCAN_eV": -0.05, "final-state_part_in_r²SCAN_eV": 0.06}], "in_r²SCAN": {"bader_charge_without_and_with_the_hole_e": [-1.32, -0.79], "range_of_the_like_atoms'_initial-state_shifts_from_this_one_eV": [-0.44, 0.39], "correction_for_the_hole's_images_already_included_eV": 2.22}}, {"line": "Hf 4f7/2", "atom": "Hf2", "which_is": "Hf bonded to 5 O", "atoms_like_it_with_itself": 1, "bond_lengths_ang": {"O": [1.99, 2.01, 2.01, 2.03, 2.26]}, "height_over_the_clean_face's_outermost_heavy_atom_ang": -0.8, "binding_energy_eV": {"r²SCAN": 21.31, "HSE06": 21.28, "PBEsol": 21.03}, "shifts": [{"from": "the substrate's own line", "eV": {"r²SCAN": -0.46, "HSE06": -0.5, "PBEsol": -0.41}, "initial-state_part_in_r²SCAN_eV": -0.67, "final-state_part_in_r²SCAN_eV": 0.21}], "in_r²SCAN": {"bader_charge_without_and_with_the_hole_e": [2.58, 2.73], "correction_for_the_hole's_images_already_included_eV": 2.38}}, {"line": "Hf 4f7/2", "atom": "Hf3", "which_is": "Hf bonded to 5 O", "atoms_like_it_with_itself": 3, "bond_lengths_ang": {"O": [1.91, 1.99, 2.07, 2.07, 2.19]}, "height_over_the_clean_face's_outermost_heavy_atom_ang": -1.9, "binding_energy_eV": {"r²SCAN": 21.94, "HSE06": 21.94, "PBEsol": 21.62}, "shifts": [{"from": "the substrate's own line", "eV": {"r²SCAN": 0.17, "HSE06": 0.17, "PBEsol": 0.18}, "initial-state_part_in_r²SCAN_eV": -0.02, "final-state_part_in_r²SCAN_eV": 0.19}], "in_r²SCAN": {"bader_charge_without_and_with_the_hole_e": [2.57, 2.72], "range_of_the_like_atoms'_initial-state_shifts_from_this_one_eV": [-0.15, 0.41], "correction_for_the_hole's_images_already_included_eV": 2.27}}, {"line": "O 1s", "atom": "O4", "which_is": "O bonded to 2 Hf", "atoms_like_it_with_itself": 2, "bond_lengths_ang": {"Hf": [1.97, 2.01]}, "height_over_the_clean_face's_outermost_heavy_atom_ang": -0.5, "binding_energy_eV": {"r²SCAN": 534.55, "HSE06": 534.52, "PBEsol": 534.75}, "shifts": [{"from": "the substrate's own line", "eV": {"r²SCAN": -1.05, "HSE06": -1.1, "PBEsol": -1.03}, "initial-state_part_in_r²SCAN_eV": -1.06, "final-state_part_in_r²SCAN_eV": 0.01}], "in_r²SCAN": {"bader_charge_without_and_with_the_hole_e": [-1.22, -0.73], "range_of_the_like_atoms'_initial-state_shifts_from_this_one_eV": [0.0, 0.25], "correction_for_the_hole's_images_already_included_eV": 2.4}}, {"line": "O 1s", "atom": "O5", "which_is": "O bonded to 2 Hf", "atoms_like_it_with_itself": 2, "bond_lengths_ang": {"Hf": [1.94, 1.99]}, "height_over_the_clean_face's_outermost_heavy_atom_ang": -0.4, "binding_energy_eV": {"r²SCAN": 535.39, "HSE06": 535.38, "PBEsol": 535.53}, "shifts": [{"from": "the substrate's own line", "eV": {"r²SCAN": -0.21, "HSE06": -0.24, "PBEsol": -0.24}, "initial-state_part_in_r²SCAN_eV": -0.38, "final-state_part_in_r²SCAN_eV": 0.17}], "in_r²SCAN": {"bader_charge_without_and_with_the_hole_e": [-1.25, -0.72], "correction_for_the_hole's_images_already_included_eV": 2.43}}, {"line": "Hf 4f7/2", "atom": "Hf6", "which_is": "Hf bonded to 6 O", "atoms_like_it_with_itself": 2, "bond_lengths_ang": {"O": [1.97, 2.03, 2.05, 2.15, 2.18, 2.28]}, "height_over_the_clean_face's_outermost_heavy_atom_ang": -1.3, "binding_energy_eV": {"r²SCAN": 21.36, "HSE06": 21.32, "PBEsol": 21.05}, "shifts": [{"from": "the substrate's own line", "eV": {"r²SCAN": -0.42, "HSE06": -0.45, "PBEsol": -0.39}, "initial-state_part_in_r²SCAN_eV": -0.58, "final-state_part_in_r²SCAN_eV": 0.16}], "in_r²SCAN": {"bader_charge_without_and_with_the_hole_e": [2.59, 2.73], "range_of_the_like_atoms'_initial-state_shifts_from_this_one_eV": [0.0, 0.42], "correction_for_the_hole's_images_already_included_eV": 2.35}}, {"line": "Hf 4f7/2", "atom": "Hf7", "which_is": "Hf bonded to 6 O", "atoms_like_it_with_itself": 1, "bond_lengths_ang": {"O": [1.97, 2.06, 2.07, 2.1, 2.17, 2.52]}, "height_over_the_clean_face's_outermost_heavy_atom_ang": -2.1, "binding_energy_eV": {"r²SCAN": 22.14, "HSE06": 22.16, "PBEsol": 21.79}, "shifts": [{"from": "the substrate's own line", "eV": {"r²SCAN": 0.37, "HSE06": 0.39, "PBEsol": 0.35}, "initial-state_part_in_r²SCAN_eV": 0.34, "final-state_part_in_r²SCAN_eV": 0.03}], "in_r²SCAN": {"bader_charge_without_and_with_the_hole_e": [2.58, 2.69], "correction_for_the_hole's_images_already_included_eV": 2.24}}, {"line": "Hf 4f7/2", "atom": "Hf8", "which_is": "Hf bonded to 7 O", "atoms_like_it_with_itself": 2, "bond_lengths_ang": {"O": "1.97 to 2.46"}, "height_over_the_clean_face's_outermost_heavy_atom_ang": -2.2, "binding_energy_eV": {"r²SCAN": 22.02, "HSE06": 22.03, "PBEsol": 21.68}, "shifts": [{"from": "the substrate's own line", "eV": {"r²SCAN": 0.25, "HSE06": 0.26, "PBEsol": 0.24}, "initial-state_part_in_r²SCAN_eV": 0.23, "final-state_part_in_r²SCAN_eV": 0.02}], "in_r²SCAN": {"bader_charge_without_and_with_the_hole_e": [2.64, 2.75], "range_of_the_like_atoms'_initial-state_shifts_from_this_one_eV": [0.0, 0.27], "correction_for_the_hole's_images_already_included_eV": 2.27}}, {"line": "O 1s", "atom": "O9", "which_is": "O bonded to 4 Hf", "atoms_like_it_with_itself": 1, "bond_lengths_ang": {"Hf": [2.16, 2.19, 2.26, 2.32]}, "height_over_the_clean_face's_outermost_heavy_atom_ang": -2.2, "binding_energy_eV": {"r²SCAN": 536.06, "HSE06": 536.1, "PBEsol": 536.2}, "shifts": [{"from": "the substrate's own line", "eV": {"r²SCAN": 0.45, "HSE06": 0.48, "PBEsol": 0.43}, "initial-state_part_in_r²SCAN_eV": 0.42, "final-state_part_in_r²SCAN_eV": 0.03}], "in_r²SCAN": {"bader_charge_without_and_with_the_hole_e": [-1.36, -0.83], "correction_for_the_hole's_images_already_included_eV": 2.24}}], "agreement_of_the_functionals": {"shifts_whose_sign_they_agree_on": 8, "shifts_whose_sign_they_disagree_on": 0, "other_shifts_within_0.1_eV_of_zero_in_one_or_more": 1, "their_mean_span": "0.04 eV, or 11% of the shifts' mean size"}, "structure": {"about": "In Å, with z along the outward normal. The atoms with lines are numbered, and the slab's nearest atoms follow.", "cell_ang": [[11.045, 0.0, 0.0], [-0.301, 10.819, 0.0], [0.0, 0.0, 22.0]], "atoms": ["O1 0.00 0.00 0.00", "Hf2 -3.83 -0.58 1.93", "Hf3 -1.21 4.87 0.80", "O4 -5.34 -1.86 2.26", "O5 -2.12 -1.52 2.29", "Hf6 -3.71 2.52 1.39", "Hf7 -6.85 1.67 0.64", "Hf8 -6.11 -2.29 0.50", "O9 -0.53 -3.81 0.54", "O -2.51 4.06 1.95", "Hf -0.81 -1.70 0.87", "O -4.98 1.31 0.15", "O -4.27 1.20 2.74", "O -2.00 5.24 -0.99", "O -4.32 -1.33 0.10", "O -5.40 3.65 1.15", "O -6.75 2.52 -1.22", "O -0.40 3.03 0.29", "O -7.21 -0.38 0.72", "O 0.80 5.11 1.21", "O -7.90 3.31 1.42", "Hf -1.35 1.44 -0.75", "Hf 2.00 -0.62 -0.38", "O -8.83 1.47 -0.23", "O -2.48 0.82 0.79", "O -7.96 -2.56 -0.63", "Hf -1.37 7.07 -1.65", "O -5.39 -4.34 -0.14", "O -3.02 2.78 -0.77", "Hf 1.79 -3.90 0.40", "O -7.46 -4.03 1.53", "O -5.62 -2.29 -1.92", "O 1.23 -2.03 1.04"]}, "run_times": ["the ground state of a slab in VASP, in PBEsol and then r²SCAN and then HSE06, with its answer to a field (93 atoms): 2,940 s on 16 vCPUs (AMD EPYC).", "a core hole of a slab in VASP, in PBEsol and then r²SCAN and then HSE06, 11 runs (93 atoms): 697 to 1,181 s each on 16 vCPUs (AMD EPYC, Intel Xeon)."]}